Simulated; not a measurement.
{"formula": "Gd3CuSiS7", "space_group": "P6_3", "property": "surface energy and band edges", "of": {"face": "(0 0 0 1)", "terminations": ["3 Gd, with CuS3 at 0.15 Å beneath it as cut", "Si, with 4 S at 0.82 Å beneath it as cut"]}, "method": {"name": "r²SCAN on a slab", "program": "dft"}, "notes": ["The cut breaks 13.9 Gd–S (2.87 to 3.12 Å) and 1.2 Si–S (2.10 Å) bonds per nm², besides 1.2 Cu–Cu (2.86 Å) contacts, for the two new faces together.", "The slab's two sides differ, so its energy and stress are their means, and any pair of numbers is in the order of the terminations.", "The slab is bare and stoichiometric. A learned potential (PET-OMat, with Tb for Gd) chose its cut.", "The remaining notes are on the crystal's structure and ground state.", "The gap in r²SCAN is typically 20 to 30% too narrow, by our tests.", "r²SCAN can choose the wrong magnetic order, or give one to a crystal that really has none."], "caution": "Some of these results are doubtful; see the notes after them.", "values": {"mean_surface_energy_J_per_m2": null, "ionisation_energy_eV": null, "electron_affinity_eV": null}, "structure": {"cell": {"a": 9.976, "c": 5.72}, "sites": [["Gd", "6c", 0.1271, 0.3571, 0], ["Cu", "2a", 0, 0, 0.4634], ["Si", "2b", "1/3", "2/3", 0.5888], ["S", "2b", "1/3", "2/3", 0.2217], ["S", "6c", 0.0911, 0.2544, 0.4771], ["S", "6c", 0.1088, 0.5851, 0.7349]], "relaxed_in": "r²SCAN", "starting_structure": "a calculated one from the Materials Project", "slab": {"atoms": 72, "thickness_A": 17.2, "surface_cell": {"a": 9.98, "b": 9.98, "gamma": 120.0}}}, "ground_state": {"method": "r²SCAN", "program": "dft", "energy_above_hull_meV_per_atom": 0, "magnetic_order": "ferrimagnetic", "kind_of_order_is_decided_in_this_method": false}, "notes_on_the_results": {"notes": ["As cut, the slab has an electric field inside, from a polar cut or from charge that passes between its sides, and it wasn't relaxed. Another termination of this face needn't have one. Such a field tilts a slab's levels, and makes its energy depend on its thickness. So its figures are unreliable, and none is given as a value.", "The remaining notes are on the crystal's structure and ground state.", "The magnetic order is undecided, since the lowest states are too close to rank with confidence.", "The gap depends on the order: in r²SCAN and on the same k-points, another state, with opposed spins and no net moment, has a gap that is 0.05 eV wider."], "on_the_method": {"known_error": "None applies, since it gives no value."}}, "run_times": {"this_property": ["The learned potential PET-OMat, first guess at the structure, which DFT may not use (24 atoms): 9 s on 4 vCPUs (Intel Xeon).", "The learned potential PET-OMat, screening and relaxations of candidate slabs, 5 runs: from 57 s (at most 96 atoms, 1 face) to 5.2 min (at most 96 atoms, 12 faces) on 16 vCPUs, summing to 13 min.", "r²SCAN relaxation in a fixed cell, 9 runs (spin-polarised, cell with vacuum): from 55 s (72 atoms, 3 k-points, 5 steps) to 12 min (120 atoms, 8 k-points, 6 steps) on 16 vCPUs, summing to 45 min.", "r²SCAN single point, 24 runs (spin-polarised): from 16 s (24 atoms, 36 k-points) to 10 min (72 atoms, 36 k-points, cell with vacuum) on 16 vCPUs, summing to 71 min.", "r²SCAN single point, 2 runs (spin-polarised, cell with vacuum): 35 min (120 atoms, 30 k-points) and 75 min (72 atoms, 36 k-points) on 32 vCPUs (Intel Xeon).", "r²SCAN single point with band energies, 4 runs (spin-polarised): from 16 s (24 atoms, 36 k-points, bands at 1 k-point) to 22 min (120 atoms, 10 k-points, bands at 18 k-points, cell with vacuum) on 16 vCPUs, summing to 40 min.", "HSE06 single point with band energies (24 atoms, 36 k-points, bands at 3 k-points, spin-polarised): 3.4 min on 32 vCPUs (Intel Xeon).", "HSE06 single point, 4 runs (spin-polarised, cell with vacuum): from 5.0 min (48 atoms, 6 k-points) to 19 min (48 atoms, 9 k-points) on 16 vCPUs, summing to 42 min.", "Together these used 117 vCPU-hours.", "These runs were for 7 cuts of its faces together."]}}